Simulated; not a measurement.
{"formula": "CdZnS2", "space_group": "Pmc2_1", "property": "thermal expansion", "method": {"name": "the quasi-harmonic approximation to first order (Grüneisen's relation), by finite displacements in r²SCAN", "program": "The DFT code for the forces and stresses, with our own scripts for the phonons and their sums", "known_error": "In our test of r²SCAN on 31 insulators without moments, mostly simple and all bonded in three dimensions, the mean coefficient near 300 K was typically 9% from the measured one, and nine in ten were within 20%, while the seven whose axes were compared, all uniaxial, were typically 1 × 10⁻⁶/K off along an axis and 4 at worst, which a crystal that expands more may exceed."}, "notes": ["The phonons are frozen waves at 3 special wavevectors, in supercells of up to 32 atoms, with the crystal pulled and pushed by up to 0.8%.", "The modes and the stiffness are kept as at 0 K, so above 300 K a real crystal's coefficient usually rises further than these do.", "The full quasi-harmonic approximation, which lets the crystal soften as it swells and here, as a simplification, takes each frequency as a straight line in the strain, tends to overshoot in insulators.", "The listed modes are at the volume of 0 K, and their Grüneisen parameters are for pressure from all sides. A single mode's is less sure than a group's, above all at a low frequency.", "Left out are defects, melting and other changes of phase, and any anharmonicity beyond the modes' shift with strain.", "A mean coefficient is over the directions, and at one temperature unless a range is named. The bulk moduli are Reuss's bound. Those at 0 and 300 K are the static lattice's at those temperatures' volumes, so they have only the softening that comes from swelling. The modes are grouped by frequency, and their Grüneisen parameters are weighted by heat capacity. Those, the thermal pressures and any compliances are at the volume of 0 K with zero-point motion, and the mean coefficient is the thermal pressure over three times the modulus there.", "Wavevectors q are in the reciprocal axes of the conventional cell.", "The remaining notes are on the crystal's structure and ground state.", "The gap in r²SCAN is typically 20 to 30% too narrow, by our tests."], "caution": "Some of these results are doubtful; see the notes after them.", "values": {"mean_linear_expansion_at_300_K_1e-6_per_K": 6.3, "expansion_by_axis_at_300_K_1e-6_per_K": {"a": 7.4, "b": 6.6, "c": 5.0}, "thermal_pressure_by_axis_at_300_K_MPa_per_K": {"a": 1.3, "b": 1.3, "c": 1.2}, "compliances_at_0_K_per_TPa": {"S11": 14.8, "S22": 14.4, "S33": 10.9, "S12": -6.22, "S13": -2.85, "S23": -3.52}, "mean_linear_expansion_by_temperature_1e-6_per_K": {"100 K": null, "200 K": 5.2, "300 K": 6.3, "400 K": 6.8, "500 K": 7.0, "700 K": 7.2, "1000 K": 7.3, "1300 K": 7.4}, "mean_linear_expansion_from_300_to_1000_K_1e-6_per_K": 7.1, "fully_quasi_harmonic_expansion_at_300_K_1e-6_per_K": 6.5, "mean_gruneisen_parameter_at_300_K": 0.75, "mean_frequency_by_half_of_the_modes_cm-1": {"lower": 96, "upper": 285}, "gruneisen_parameter_by_half_of_the_modes": {"lower": 0.0, "upper": 1.6}, "part_of_mean_expansion_by_half_of_the_modes_1e-6_per_K": {"lower": 0.0, "upper": 6.3}, "thermal_pressure_at_300_K_MPa_per_K": 1.3, "zero_point_swelling_percent_of_volume": 0.48, "volume_at_300_K_Å3_per_atom": 22.49, "density_at_300_K_g_per_cm3": 4.46, "static_bulk_modulus_GPa": 68, "bulk_modulus_at_0_K_GPa": 67, "bulk_modulus_at_300_K_GPa": 66, "heat_capacity_at_constant_pressure_at_300_K_J_per_K_mol_atoms": 23.0, "specific_heat_at_300_K_J_per_g_K": 0.38, "calculated_wavevectors": [{"at": "q = (0, 1/4, 1/4)", "percent_of_zone": 25.0, "modes_as_cm-1_and_gruneisen_parameter": [[35, -1.2], [42, -0.3], [49, -1.5], [58, -0.7], [67, -1.0], [70, -0.2], [71, -1.1], [77, 0.9], [92, 0.3], [141, 0.9], [160, 1.2], [168, 1.1], [245, 1.75], [253, 1.47], [255, 1.72], [260, 2.18], [264, 1.73], [272, 1.84], [274, 1.68], [290, 1.48], [304, 1.35], [311, 1.24], [321, 1.42], [326, 1.36]]}, {"at": "q = (1/4, 1/4, 1/4)", "percent_of_zone": 50.0, "modes_as_cm-1_and_gruneisen_parameter": [[49, -0.9], [50, -0.8], [60, -1.1], [65, -0.6], [74, -0.1], [81, 0.0], [91, -0.1], [97, 0.1], [122, 1.0], [146, 1.1], [160, 1.1], [166, 1.1], [255, 1.73], [257, 1.8], [263, 1.77], [270, 1.71], [276, 1.68], [280, 1.66], [287, 1.5], [293, 1.57], [302, 1.36], [309, 1.38], [316, 1.46], [318, 1.41]]}, {"at": "q = (1/2, 1/4, 1/4)", "percent_of_zone": 25.0, "modes_as_cm-1_and_gruneisen_parameter": [[54, -0.9], [62, -0.4], [70, -0.9], [71, -0.3], [75, -0.1], [76, -0.7], [90, -0.4], [95, -0.1], [155, 0.8], [163, 1.1], [168, 1.2], [169, 1.1], [257, 1.72], [267, 1.59], [272, 1.84], [275, 1.61], [278, 1.84], [285, 1.69], [287, 1.7], [300, 1.61], [302, 1.26], [307, 1.55], [311, 1.29], [311, 1.52]]}]}, "structure": {"cell": {"a": 3.951, "b": 6.937, "c": 6.516}, "sites": [["Cd", "2a", 0, 0.1718, 0], ["Zn", "2b", 0.5, 0.338, 0.4961], ["S", "2a", 0, 0.1803, 0.3903], ["S", "2b", 0.5, 0.3533, 0.8548]], "relaxed_in": "r²SCAN", "starting_structure": "a calculated one from the Alexandria database"}, "ground_state": {"method": "r²SCAN", "program": "dft", "energy_above_hull_meV_per_atom": 13, "magnetic_order": "none"}, "notes_on_the_results": {"notes": ["As a check, a set that samples the zone more coarsely (2 special wavevectors, in supercells of up to 32 atoms) gives a mean coefficient of 6.8 × 10⁻⁶/K and a mean Grüneisen parameter of 0.81, both at 300 K. Along an axis the two sets' coefficients differ by up to 0.7 × 10⁻⁶/K. Both sets were chosen by the learned potentials PET-OMAD and PET-MAD, which give 5.5 and 6.0 × 10⁻⁶/K for the mean coefficient at 300 K, on structures that the potentials relaxed and DFT didn't.", "At 100 K these wavevectors give a mean coefficient of 1.8 × 10⁻⁶/K, which may be far off and isn't counted as a result, since they stand poorly for the lowest modes.", "In the coarser set of wavevectors, the Grüneisen parameters of the groups of modes differ by up to 0.13, and their mean frequencies by up to 1%.", "Modes with a negative Grüneisen parameter, which stiffen as the crystal swells, take 1.6 × 10⁻⁶/K from the mean coefficient, which is 20% of what the rest adds. In the coarser set that share is 14%. They lie at 59 cm⁻¹ on average, with 58% of their kinetic energy on Cd.", "In DFT the crystal has no imaginary mode at the wavevectors that were calculated for these numbers, near the volume that zero-point motion gives it. It is stable throughout the zone in the learned potentials PET-OMAD, PET-MAD and PET-OMat, on structures that the potentials relaxed and DFT didn't.", "A separate calculation of its harmonic spectrum, by frozen waves, found no imaginary mode at its own wavevectors."]}, "run_times": {"this_property": ["The learned potential PET-OMAD, relaxation, and quasi-harmonic phonons in supercells (8-atom unit cell): 2.0 min on 4 vCPUs (AMD EPYC).", "The learned potential PET-MAD, relaxation, and quasi-harmonic phonons in supercells (8-atom unit cell): 2.9 min on 4 vCPUs (AMD EPYC).", "The learned potential PET-OMat, relaxation, and quasi-harmonic phonons in supercells (8-atom unit cell): 2.0 min on 4 vCPUs (AMD EPYC).", "r²SCAN single point (8 atoms, 128 k-points): 14 s on 4 vCPUs (AMD EPYC).", "r²SCAN single point, 29 runs (8 atoms, 128 k-points): 13 to 26 s each on 4 vCPUs (Intel Xeon), summing to 9.1 min.", "r²SCAN single point, 384 runs (32 atoms): from 16 s (32 k-points) to 88 s (36 k-points) on 16 vCPUs, summing to 4.0 h.", "Together these used 65 vCPU-hours."]}}